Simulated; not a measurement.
{"formula": "Sr2FeO3S", "space_group": "P4/nmm", "property": "plasma frequency and Fermi velocity", "method": {"name": "r²SCAN", "program": "The DFT code and BoltzTraP2 26.3.1", "known_error": "In our tests on 28 metals, its plasma frequencies missed the measured ones by 13% in the median and were mostly too high, most of all in the magnets Fe and FeSn, at 1.7 and 2.6 times the measured."}, "notes": ["BoltzTraP2 interpolated the bands from 266 irreducible k-points. The sums over the Fermi surface are at 300 K, without spin–orbit coupling. The plasma frequency is Drude's, unscreened. All electrons are taken to have one mean free path λ, which isn't calculated. Correlations that make electrons heavier are left out.", "These are the figures of the magnetic order that is given, and can change much with that order.", "The remaining notes are on the crystal's structure and ground state.", "Without a U, r²SCAN can turn an insulating oxide or halide with moments into a metal.", "r²SCAN can give a metal moments that are too large, or that the real one lacks, and can choose the wrong order."], "caution": "The crystal's structure or ground state is in some doubt; see the notes after the results.", "values": {"plasma_frequency_eV": 2.24, "rms_fermi_velocity_1e5_m_per_s": 5.04, "resistivity_times_mean_free_path_1e-16_ohm_m2": 52.6, "lowest_plasma_frequency_eV": 0.48, "highest_plasma_frequency_eV": 2.72, "resistivity_times_mean_free_path_along_best_axis_1e-16_ohm_m2": 35.7, "resistivity_times_mean_free_path_along_worst_axis_1e-16_ohm_m2": null, "spin_polarisation_of_current_percent": 86}, "structure": {"origin_choice": 2, "cell": {"a": 3.969, "c": 13.521}, "sites": [["Sr", "2c", 0.25, 0.25, 0.0998], ["Sr", "2c", 0.25, 0.25, 0.3601], ["Fe", "2c", 0.25, 0.25, 0.7776], ["O", "2c", 0.25, 0.25, 0.917], ["O", "4f", 0.75, 0.25, 0.2256], ["S", "2c", 0.25, 0.25, 0.5969]], "relaxed_in": "r²SCAN", "starting_structure": "a calculated one from the Alexandria database"}, "ground_state": {"method": "r²SCAN", "program": "dft", "energy_above_hull_meV_per_atom": 155, "magnetic_order": "ferromagnetic", "kind_of_order_is_decided_in_this_method": false}, "notes_on_the_results": {"notes": ["The plasma frequency is 2.72 eV in the ab plane and 0.48 along c, with a root mean square of 2.24.", "The resistivity times λ is 35.7 × 10⁻¹⁶ Ω m² in the ab plane and 1000 along c, with a harmonic mean of 52.6. A product of over 999 isn't given as a value, since it is only rough, and the k-mesh's noise can make it far too low.", "The mean plasma frequency is 2.16 eV for the majority spin and 0.59 eV for the minority spin, which add in squares. In these sums the two spins have 0.09 and 0.03 states per eV and atom, with root-mean-square velocities of 5.58 and 2.72 × 10⁵ m/s. With one relaxation time, the current's spin polarisation is 86%, in favour of the majority spin.", "The remaining notes are on the crystal's structure and ground state.", "The magnetic order is undecided, since the lowest states are too close to rank with confidence."]}, "run_times": {"this_property": ["r²SCAN single point with band energies, 5 runs (14 atoms, 400 k-points, spin-polarised): from 16 s (bands at 56 k-points) to 93 s (bands at 320 k-points) on 16 vCPUs, summing to 3.7 min.", "BoltzTraP2, band interpolation and Boltzmann transport, 3 runs (14 atoms, 8 bands): from 4 s (56 irreducible k-points) to 5 s (266 irreducible k-points) on 4 vCPUs (AMD EPYC), summing to 13 s.", "Together these used 60 vCPU-minutes."]}}